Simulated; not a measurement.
{"formula": "MgTiIrGa", "space_group": "F-43m", "property": "shifts of the vibrations at Γ with pressure", "method": {"name": "harmonic modes at Γ, from force constants by perturbation theory in r²SCAN, in cells with 2% less and more volume, with the shape and atoms relaxed", "program": "Our DFT code, with our own scripts for the modes and their slopes", "known_error": "In our tests on 14 insulators without moments, half of 62 measured slopes, all under 10 cm⁻¹ per GPa, were met within 0.4, and nine in ten within 1.1."}, "notes": ["A Grüneisen parameter is −d ln ν/d ln V, and a slope is that times the frequency over the bulk modulus, both at zero pressure and 0 K.", "In our tests, two codes' Grüneisen parameters differed by up to 0.15 for lines above 170 cm⁻¹, and mostly by up to 0.4 for those from 90 to 150, and none under 90 was compared. For a line near 90 cm⁻¹ that pressure softens fast, they were −5.9 and −4.4.", "Polar modes are taken at their transverse frequencies.", "The values leave out spin–orbit coupling.", "The remaining notes are on the crystal's structure and ground state.", "In an intermetallic compound, boride, carbide or silicide of a transition metal, the gap in r²SCAN can be too wide as well as too narrow."], "structure": {"cell": {"a": 6.202}, "sites": [["Mg", "4a", 0, 0, 0], ["Ti", "4c", 0.25, 0.25, 0.25], ["Ir", "4b", 0.5, 0.5, 0.5], ["Ga", "4d", 0.75, 0.75, 0.75]], "relaxed_in": "r²SCAN", "starting_structure": "a calculated one from the Open Quantum Materials Database"}, "values": {"highest_mode_slope_cm-1_per_GPa": 2.8, "highest_mode_gruneisen_parameter": 1.33, "least_gruneisen_parameter_of_modes_from_50_cm-1": 1.33, "modes": [{"frequency_cm-1": 154, "symmetry": "T2", "allowed_in": "Raman and infrared", "gruneisen_parameter": 2.7, "slope_cm-1_per_GPa": 2.6, "kinetic_energy_and_motion": "Ga 44%, Ir 39%"}, {"frequency_cm-1": 214, "symmetry": "T2", "allowed_in": "Raman and infrared", "gruneisen_parameter": 2.15, "slope_cm-1_per_GPa": 2.8, "kinetic_energy_and_motion": "Ti 54%, Ga 31%"}, {"frequency_cm-1": 341, "symmetry": "T2", "allowed_in": "Raman and infrared", "gruneisen_parameter": 1.33, "slope_cm-1_per_GPa": 2.8, "kinetic_energy_and_motion": "Mg 68%, Ti 28%"}], "bulk_modulus_GPa": 162}, "ground_state": {"method": "r²SCAN", "program": "our DFT code", "energy_above_hull_meV_per_atom": 18, "magnetic_order": "none"}, "repeats": [{"of": "the vibrations' shifts with pressure", "report": ["The three cells' force constants were calculated again, by displacements in VASP with r²SCAN, which gives a Grüneisen parameter of 1.32 at 341 cm⁻¹. The strained cells and the bulk modulus are the first calculation's, and weren't repeated."]}], "notes_on_the_results": {"notes": ["A separate calculation of its harmonic spectrum, by frozen waves, found no imaginary mode at its own wavevectors."]}, "run_times": {"this_property": ["Our DFT code, r²SCAN relaxation in a fixed cell, 3 runs (4 atoms, 9×9×9 k-mesh, 1 step): 8 to 9 s each on 4 vCPUs (AMD EPYC), summing to 26 s.", "Our DFT code, r²SCAN DFPT Γ-point phonons with their ground state, 3 runs (4 atoms, 7×7×7 k-mesh): 19 to 21 s each on 4 vCPUs (Intel Xeon), summing to 60 s.", "Together these used 5.7 vCPU-minutes."]}}